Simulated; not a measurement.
{"formula": "CuV3O8", "space_group": "P-1", "property": "surface energy and band edges", "of": {"face": "(0 0 1)", "termination": "half a plane of Cu, with O at 0.40 Å beneath it as cut"}, "method": {"name": "r²SCAN on a slab, with HSE06 for the band edges that are marked so", "program": "dft", "known_error": "Magnets with a gap are untested, and on ten faces of other crystals ionisation energies were on average 0.8 eV too low in r²SCAN and 0.4 eV off in HSE06, and up to 1.7 and 1.1 too low."}, "notes": ["The slab was started in the crystal's magnetic order, and no other was tried at the face.", "The moments are sizes, for each element's outermost atoms, however deep those lie. Each is within a sphere whose radius is about 0.4 of its atom's shortest bond, so a change in that bond at the face changes the value by that alone.", "The cut leaves half of one plane on each side, and a face that ends in a whole plane can have very different values.", "The cut breaks 8.6 Cu–O (1.91 to 1.97 Å) bonds per nm², for the two new faces together.", "The slab's atoms weren't shaken in DFT, so any distortion that orders the orbitals at the face may have been missed. In our tests with a U on six faces whose ions have a choice of orbitals, shaking lowered two surface energies, by 12 and 23%.", "The slab is bare and stoichiometric. A learned potential (PET-OMat) chose its cut and starting positions, from which r²SCAN relaxed it, with its middle held. A reconstruction may have been missed.", "The remaining notes are on the crystal's structure and ground state.", "r²SCAN binds monovalent Cu in oxides too weakly against divalent Cu and the metal, by about 0.1 eV for each Cu atom in our test against measurement. So it makes Cu₂O unstable against CuO and Cu, though the real one is stable.", "r²SCAN can choose the wrong magnetic order, or give one to a crystal that really has none."], "caution": "The crystal's structure or ground state is in some doubt; see the notes after the results.", "structure": {"cell": {"a": 4.88, "b": 5.186, "c": 6.547, "alpha": 82.51, "beta": 88.49, "gamma": 66.7}, "sites": [["Cu", "1a", 0, 0, 0], ["V", "1b", 0, 0, 0.5], ["V", "2i", 0.3659, 0.3225, 0.7257], ["O", "2i", 0.2161, 0.2368, 0.9389], ["O", "2i", 0.2324, 0.2127, 0.5361], ["O", "2i", 0.2356, 0.8515, 0.2595], ["O", "2i", 0.2533, 0.6916, 0.6776]], "relaxed_in": "r²SCAN", "starting_structure": "a calculated one from the Open Quantum Materials Database", "slab": {"atoms": 72, "thickness_A": 19.5, "surface_cell": {"a": 5.19, "b": 9.06, "gamma": 98.4}}}, "values": {"surface_energy_J_per_m2": 0.59, "ionisation_energy_eV": 6.47, "electron_affinity_eV": 6.04, "ionisation_energy_hse06_eV": 7.97, "electron_affinity_hse06_eV": 5.56, "gap_at_face_eV": 0.43, "tensile_surface_stress_averaged_over_directions_N_per_m": -0.6, "outer_atoms_move_out_from_slab_middle_A": {"Cu": -0.43}, "moment_within_spheres_of_topmost_atoms_μB": {"Cu": 0.01, "V": 0.03}, "their_moment_within_spheres_in_the_crystal_μB": {"Cu": 0.61, "V": 0.03}}, "ground_state": {"method": "r²SCAN", "program": "dft", "energy_above_hull_meV_per_atom": 27, "magnetic_order": "ferrimagnetic"}, "notes_on_the_results": {"notes": ["Another cut of this face gives 0.63 J/m², as the mean of its two sides.", "The remaining notes are on the crystal's structure and ground state.", "The crystal's relaxation began in space group C2/m with 12 atoms in the primitive cell, and didn't keep that symmetry.", "Without a U, the gap in r²SCAN of a compound with moments on an open d shell can be several times too narrow."]}, "run_times": {"this_property": ["The learned potential PET-OMat, first guess at the structure, which DFT may not use (24 atoms): 11 s on 4 vCPUs (AMD EPYC).", "The learned potential PET-OMat, screening and relaxations of candidate slabs, 4 runs: from 4.2 min (at most 96 atoms, 1 face) to 17 min (at most 96 atoms, 14 faces) on 16 vCPUs (AMD EPYC), summing to 35 min.", "r²SCAN relaxation in a fixed cell, 10 runs (spin-polarised, cell with vacuum): from 1.9 min (72 atoms, 12 k-points, 9 steps) to 7.2 min (72 atoms, 15 k-points, 12 steps) on 16 vCPUs, summing to 36 min.", "r²SCAN single point, 16 runs (spin-polarised): from 29 s (24 atoms, 120 k-points) to 4.9 min (48 atoms, 55 k-points, cell with vacuum) on 16 vCPUs, summing to 30 min.", "HSE06 single point with band energies (12 atoms, 48 k-points, bands at 6 k-points, spin-polarised): 47 s on 16 vCPUs (AMD EPYC).", "r²SCAN single point with band energies (12 atoms, 48 k-points, bands at 1 k-point, spin-polarised): 11 s on 4 vCPUs (AMD EPYC).", "r²SCAN single point with band energies, 4 runs (spin-polarised): from 10 s (12 atoms, 140 k-points, bands at 1 k-point) to 4.7 min (72 atoms, 24 k-points, bands at 22 k-points, cell with vacuum) on 16 vCPUs, summing to 12 min.", "HSE06 single point, 3 runs (48 atoms, 8 k-points, spin-polarised, cell with vacuum): 73 min to 4.3 h each on 16 vCPUs (AMD EPYC), summing to 6.7 h.", "HSE06 single point, unfinished (72 atoms, 6 k-points, spin-polarised, cell with vacuum): 5.2 h on 16 vCPUs (AMD EPYC).", "Together these used 220 vCPU-hours.", "These runs were for 4 cuts of its faces together."]}}